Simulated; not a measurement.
{"formula": "Ba2Au3InBi4", "space_group": "P-4m2", "property": "relaxed structure and formation energy", "method": {"name": "r²SCAN+rVV10", "program": "dft"}, "notes": ["A learned potential took the relaxation's first steps, and DFT finished it. No distortion of lower symmetry was looked for, except any that an order of spins or orbitals brings, so the crystal may be unstable against one.", "The values with spin–orbit coupling rest on a further run, with no atom moved. All the others leave it out. In our tests on four compounds of Pb, formation energies lay 0.12 eV per atom below measured enthalpies on average without the coupling, and 0.03 below with it.", "The hull is built from a list of measured and predicted phases of these elements, in the same method. Most of those were relaxed by a learned potential and then loosely by DFT, which in a few left the potential's cell as it was.", "In our tests the cohesive energies of 22 transition metals missed by 0.4 eV per atom on average, and a compound carries its elements' errors in proportion.", "Without spin–orbit coupling, which lowers free atoms of Tl, Pb, Bi and Po, the cohesive energy is too high.", "The states at the Fermi level are averaged over about 0.1 eV.", "A label such as Au1 counts that element's sites, in the structure's order.", "The formation energy is relative to bcc Ba, fcc Au, fcc In and rhombohedral Bi.", "Our list of phases has no other structure of this formula, so none was compared."], "structure": {"cell": {"a": 5.129, "c": 11.314}, "sites": [["Ba", "2g", 0, 0.5, 0.2481], ["Au", "1a", 0, 0, 0], ["Au", "2g", 0, 0.5, 0.62], ["In", "1b", 0.5, 0.5, 0], ["Bi", "1c", 0.5, 0.5, 0.5], ["Bi", "1d", 0, 0, 0.5], ["Bi", "2g", 0, 0.5, 0.8663]], "relaxed_in": "r²SCAN+rVV10", "before_relaxation": {"source": "a calculated one from the Alexandria database", "space_group": "P-4m2", "cell": {"a": 5.156, "c": 11.75}, "sites": [["Ba", "2g", 0, 0.5, 0.2488], ["Au", "1a", 0, 0, 0], ["Au", "2g", 0, 0.5, 0.625], ["In", "1b", 0.5, 0.5, 0], ["Bi", "1c", 0.5, 0.5, 0.5], ["Bi", "1d", 0, 0, 0.5], ["Bi", "2g", 0, 0.5, 0.8652]]}}, "values": {"formation_energy_eV_per_atom": -0.521, "energy_above_hull_meV_per_atom": 83, "cohesive_energy_eV_per_atom": 3.39, "band_gap_eV": 0.0, "states_at_fermi_level_per_eV_per_atom": 0.29, "unenhanced_sommerfeld_coefficient_mJ_per_K2_per_mol_of_atoms": 0.7, "density_g_per_cm3": 10.13, "volume_Å3_per_atom": 29.77, "magnetic_order": "none", "formation_energy_with_spin_orbit_eV_per_atom": -0.496, "band_gap_with_spin_orbit_eV": 0.0, "states_at_fermi_level_with_spin_orbit_per_eV_per_atom": 0.25, "dimensions_of_bonding": 3, "is_polar": false, "nearest_neighbours_Å": {"Au–Bi": 2.79, "In–Bi": 2.98, "Ba–Au": 3.8}, "neighbours": {"Ba": "6 Au (2 at 3.80 and 4 at 3.92 Å), 2 In at 3.80 Å and 8 Bi (4 at 3.83 and 4 at 3.85 Å) [1 more Bi at 4.32 Å]", "Au1": "4 Bi at 2.98 Å, 4 In at 3.63 Å and 4 Ba at 3.80 Å", "Au2": "5 Bi (1 at 2.79 and 4 at 2.90 Å) and 4 Ba at 3.92 Å", "In": "4 Bi at 2.98 Å, 4 Au at 3.63 Å and 4 Ba at 3.80 Å", "Bi1 and Bi2": "4 Au at 2.90 Å, 4 Bi at 3.63 Å and 4 Ba at 3.83 Å", "Bi3": "3 Au (1 at 2.79 and 2 at 2.98 Å), 2 In at 2.98 Å and 4 Ba at 3.85 Å [1 more Ba at 4.32 Å]"}, "lowest_mixture_of_other_formulas": [{"formula": "BaAuBi", "space_group": "P6_3/mmc", "share_of_atoms": 0.6, "formation_energy_eV_per_atom": -0.918}, {"formula": "AuIn", "space_group": "Cmcm", "share_of_atoms": 0.2, "formation_energy_eV_per_atom": -0.265, "structure_is_from": "OQMD"}, {"formula": "Bi", "share_of_atoms": 0.2}], "energy_above_that_mixture_meV_per_atom": 83}, "notes_on_the_results": {"notes": ["No lower state came from starting with parallel or opposed spins.", "Its electrons could fill whole bands, but these overlap the next by at least 1.97 eV."], "on_the_method": {"known_error": "On compounds with a large volume per atom in our tests, it missed measured formation enthalpies by 0.06 eV per atom and volumes by 1.7% on average. Its competing phases and elements may have used any of our builds. Put on one zero, their energies agreed within 0.13 meV per atom in nine of ten, but about one magnetic run in fifty ended in another state."}}, "run_times": {"relaxation_and_ground_state": ["The learned potential PET-MAD, first guess at the structure, which DFT may not use (10 atoms): 14 s on 4 vCPUs (AMD EPYC).", "r²SCAN+rVV10 single point, 8 runs (10 atoms): from 12 s (100 k-points, light settings) to 23 s (100 k-points, spin-polarised, light settings) on 4 vCPUs (AMD EPYC), summing to 2.4 min.", "r²SCAN+rVV10 single point, 2 runs (20 atoms, spin-polarised, light settings): 13 s (50 k-points) and 27 s (75 k-points) on 16 vCPUs (AMD EPYC).", "r²SCAN+rVV10 relaxation (10 atoms, 128 k-points, 6 steps): 19 s on 16 vCPUs (Intel Xeon).", "r²SCAN+rVV10 single point with band energies (10 atoms, 144 k-points, bands at 91 k-points): 18 s on 16 vCPUs (AMD EPYC).", "r²SCAN+rVV10 single point with density of states (10 atoms, 64 k-points, 512-point k-mesh for the density of states): 25 s on 16 vCPUs (Intel Xeon).", "r²SCAN+rVV10+SOC single point with density of states (10 atoms, 64 k-points, 512-point k-mesh for the density of states): 49 s on 16 vCPUs (AMD EPYC).", "Together these used 51 vCPU-minutes."]}}